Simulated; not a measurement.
{"formula": "AgGaP2Se6", "space_group": "P-31c", "property": "point defect", "of": {"defect": "I on Se's site"}, "method": {"name": "r²SCAN+rVV10 supercell at one k-point, searched from several starting structures in PBEsol, corrected for its size, and set against HSE06's band edges", "program": "VASP 6.6.1, with our DFT code for the band edges and the permittivity, and pydefect 0.10.1 for the correction"}, "notes": ["Charges from +1 to −1 were calculated, in a supercell of 60 atoms whose images lie 11.0 Å apart. There, at one mean-value k-point, away from Γ, VASP relaxed eleven defect structures with PBEsol, and then, with r²SCAN+rVV10, the best at each charge that the defect held. A relaxation stops, often at its first step in the second functional, once it is predicted to gain under 4 meV more in the first or 8 meV in the second, and that gain is counted. One that runs out of steps may have up to 50 meV left. The size correction (after Kumagai and Oba) uses a static permittivity of 6.4 to 18.6 by axis.", "I₂ is taken as no richer than at 1000 K and 1 bar, and all else is at 0 K.", "Only the nearest neighbours are listed, so longer bonds may be left out.", "The remaining notes are on the crystal's structure and ground state.", "A real form can lie above another if it is made at high pressure or temperature. DFT can also misrank two forms, as r²SCAN puts rutile above anatase, and hcp Co above bcc.", "r²SCAN+rVV10 puts Cu's and Ag's filled d levels too high, so such a compound's gap is typically 0.6 to 1.1 eV too narrow, and can close."], "caution": "Some of these results are doubtful; see the notes after them.", "structure": {"cell": {"a": 6.372, "c": 13.404}, "sites": [["Ag", "2c", "1/3", "2/3", 0.25], ["Ga", "2a", 0, 0, 0.25], ["P", "4f", "1/3", "2/3", 0.6665], ["Se", "12i", 0.0171, 0.32, 0.6222]], "relaxed_in": "r²SCAN+rVV10", "starting_structure": "a measured one from the Crystallography Open Database"}, "values": {"host_band_gap_eV": 1.36, "stable_charges": null, "transition_levels": [{"charges": "+1/0", "above_valence_band_eV": null, "below_conduction_band_eV": null}, {"charges": "0/-1", "above_valence_band_eV": null, "below_conduction_band_eV": null}], "formation_energy_with_fermi_level_at_valence_band_top_eV": {"+1": 0.99, "0": null, "-1": 3.35}, "formation_energy_with_fermi_level_in_mid_gap_eV": null, "growth_for_these_energies": {"favours_the_defect": "most", "chemical_potentials_from_elements_at_0_K_eV": {"I": -1.06, "Se": -0.17}, "in_equilibrium_with": ["I₂ gas at 1000 K and 1 bar", "elemental P", "solid AgGaSe₂ from the Materials Project"]}, "unpaired_electrons": {"+1": 0, "0": 1, "-1": 0}}, "ground_state": {"method": "r²SCAN+rVV10", "program": "our DFT code", "energy_above_hull_meV_per_atom": 6, "magnetic_order": "none"}, "notes_on_the_results": {"notes": ["Aligned by the mean electrostatic potential, HSE06's valence-band top lies 0.36 eV below r²SCAN+rVV10's, and its conduction-band bottom 0.22 eV above r²SCAN+rVV10's, whose gap is 0.78 eV with the supercell's settings. Unless it is said below, a deep level stays put while those edges move, so its depth changes by that edge's shift.", "At a charge of +1, it has 1 P at 2.46 Å, where Se had 1 P at 2.20 Å and 1 Ga at 2.62 Å (of which 1 Ga is now 3.25 Å away), and lies 0.3 Å off the site. At a charge of −1, it has 1 Ga at 2.78 Å, 1 P at 2.95 Å, 1 Ag at 2.99 Å and 1 Se at 3.25 Å, where Se had 1 P at 2.20 Å, 1 Ga at 2.62 Å and 1 Ag at 2.85 Å, and lies 0.7 Å off the site. At a charge of 0 the defect has the localised electron. 26% of its orbital is on one I, with 19% on one P and 18% in all on two Se nearby. The I's bond to P, of 2.46 Å, lengthens by 0.28 Å, its bond to Ag, of 3.18 Å, shortens by 0.17 Å, and its bond to Ga, of 3.25 Å, shortens by 0.33 Å. The I moves 0.40 Å relative to those neighbours.", "The following capture's numbers are only for information, and aren't settled, since the energy of one of its two charges isn't. At a charge of 0 the defect can capture a hole from the valence-band top, which frees 1.12 eV. The atoms then move, by 5.9 amu^½ Å in mass-weighted distance, and give 0.49 eV to phonons, so the emission peaks at 0.63 eV. Of that relaxation, 0.08 eV is the correction for the cell's size, mostly for the ions' polarisation beyond it. The motion and its forces are only those within the cell. By the forces that set off that motion, the phonons' mean energy is 14 meV, and so the Huang–Rhys factor is 35. That makes the band 0.20 eV wide at half its height in the cold, and 0.38 eV at 300 K. The two states' parabolas cross 0.20 eV up, which is the classical barrier to capture without light. Any error in HSE06's gap passes into these energies.", "At a charge of 0 the electron is loosely trapped. In our tests such ones came out up to 1.1 eV deeper than in HSE06, so that charge's energy and levels aren't settled. That charge may be the lowest in mid-gap, so the energy there isn't settled.", "These numbers aren't settled, and are only for information. The charges that came out stable are +1, 0 and −1. With the Fermi level at the valence-band top, the formation energy came out at 2.12 eV at a charge of 0. A localised carrier's energy is from an orbital of the distorted cell without it, and moves with its band edge from r²SCAN to HSE06. Counted from the valence-band top, the runs put the level (+1/0) at 1.12 eV and the level (0/−1) at 1.23 eV. In mid-gap the formation energy came out at 1.67 eV.", "The remaining notes are on the crystal's structure and ground state.", "The crystal lies 6 meV per atom above another structure of this formula, a measured one (COD 1509346) in space group Pbca."], "on_the_method": {"known_error": "Twenty donors' levels were 0.15 eV from measured ones on average, but the seven deeper than 0.1 eV were 0.4 off and the worst 1.4; formation energies were 0.5 eV off for Schottky and Frenkel pairs, nearly all in halides, and a like calculation of neutral oxygen vacancies was 0.8 eV off."}}, "run_times": {"this_property": ["Our DFT code, r²SCAN single point, 2 runs (20 atoms): 14 s (32 k-points) and 25 s (108 k-points) on 4 vCPUs (AMD EPYC).", "Our DFT code, r²SCAN single point with band energies, 3 runs (20 atoms, 75 k-points): from 13 s (bands at 33 k-points) to 18 s (bands at 54 k-points) on 16 vCPUs (AMD EPYC), summing to 44 s.", "Our DFT code, HSE06 single point with band energies (20 atoms, 48 k-points, bands at 2 k-points): 2.4 min on 32 vCPUs (AMD EPYC).", "Our DFT code, r²SCAN single point with band energies (20 atoms, 48 k-points, bands at 4 k-points): 22 s on 4 vCPUs (AMD EPYC).", "Our DFT code, r²SCAN DFPT Γ-point phonons, permittivity and Born charges with their ground state (20 atoms, 75 k-points, 147-point k-mesh for the density and further k-points of its own for the field's response): 2.8 min on 16 vCPUs (AMD EPYC).", "pydefect, finite-size charge corrections, 29 runs: 2 to 5 s each on 4 vCPUs, summing to 83 s.", "Its runs, timed or not, include those on the perfect crystal, and any on an element, but not those behind its hull of competing phases."]}}